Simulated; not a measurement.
{"formula": "KGe3TaO9", "space_group": "P-6c2", "property": "lattice thermal conductivity", "of": {"temperature_K": 600}, "method": {"name": "the phonons' Boltzmann equation by relaxation times, with three-phonon and isotope scattering, and wave-like tunnelling between branches, on forces from r²SCAN", "program": "The DFT code and phono3py 4.13, with our own scripts for the force constants", "known_error": "In our tests near 300 K, some in PBEsol, crystals that were too anharmonic for this method or had imaginary modes came out at 0.3 to 4 times the measured value."}, "notes": ["An element's sites are numbered in the order in which the structure lists them.", "The values leave out spin–orbit coupling.", "The remaining notes are on the crystal's structure and ground state.", "In a wide-gap oxide of Ti, V, Nb, Ta, Mo or W, the gap in r²SCAN is typically 0 to 15% below the measured edge of absorption, by our tests."], "caution": "Some of these results are doubtful; see the notes after them.", "structure": {"cell": {"a": 6.99, "c": 10.215}, "sites": [["K", "2a", 0, 0, 0], ["Ge", "6k", 0.4485, 0.0429, 0.25], ["Ta", "2c", "1/3", "2/3", 0], ["O", "6k", 0.4013, 0.2676, 0.25], ["O", "12l", 0.1066, 0.429, 0.1099]], "relaxed_in": "r²SCAN", "starting_structure": "a measured one from the Crystallography Open Database"}, "values": {"conductivity_W_per_m_K": null}, "ground_state": {"method": "r²SCAN", "program": "dft", "energy_above_hull_meV_per_atom": 12, "magnetic_order": "none"}, "notes_on_the_results": {"notes": ["The conductivity isn't settled, since the fitted force constants give imaginary phonons, among them one of 10i cm⁻¹ at K (in the Brillouin zone of P-6c2), with 50% of its kinetic energy on O (39% on O2 and 11% on O1), 37% on K and 10% on Ge, so the crystal may be unstable at 0 K in this method, though the error from the fit or the k-points can be as large in a soft mode.", "With the imaginary modes simply left out, phono3py gives 0.91 W/(m K) at 600 K, as a mean over directions, with principal values from 0.77 to 1.2. That is by relaxation times and tunnelling, and without four-phonon scattering. It may be far off, and counts as no value. In our test in DFT, five real crystals with modes of up to 110i cm⁻¹ came out at 0.3 to 1.9 times their measured conductivities.", "In its harmonic spectrum, by frozen waves, a mode at Γ or on the zone's boundary is too soft, beside the calculation's noise, to be sure of its frequency or that it's real."]}, "run_times": {"this_property": ["Drawing of randomly displaced supercells: 2 s on 4 vCPUs (AMD EPYC).", "r²SCAN single point, 44 runs: from 6 s (84 atoms, 4 k-points) to 44 s (140 atoms, 6 k-points) on 16 vCPUs, summing to 12 min.", "r²SCAN single point, 10 runs: from 15 s (84 atoms, 1 k-point) to 25 s (84 atoms, 2 k-points) on 4 vCPUs (AMD EPYC), summing to 3.4 min.", "r²SCAN DFPT permittivity and Born charges with their ground state (28 atoms, 48 k-points, further k-points of its own for the field's response): 14 s on 16 vCPUs (AMD EPYC).", "phono3py, harmonic phonons, after a fit of force constants to given forces (28 atoms, 245 q-points): 82 s on 16 vCPUs (AMD EPYC).", "phono3py, phonon Boltzmann transport by relaxation times with three-phonon scattering, after a fit of force constants to given forces (28 atoms, 245 q-points): 2.7 min on 16 vCPUs (AMD EPYC).", "Together these used 4.6 vCPU-hours."]}}